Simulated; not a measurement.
{"formula": "SrAl2S4", "space_group": "Fddd", "property": "dielectric response", "method": {"name": "r²SCAN perturbation theory, at 0 K", "program": "dft", "known_error": "In our tests against measurements, in r²SCAN, electronic permittivities of main-group and closed-shell compounds were typically 4% too high (65 crystals), and static ones under 20 were 4% off (85, mostly measured at room temperature)."}, "notes": ["The indices and the reflectance, at normal incidence, hold well below the gap and above the vibrations, and the polarisability is by Clausius and Mossotti's relation. A single permittivity is a mean over directions, and the single index and the reflectance follow from the mean electronic permittivity. The principal indices are listed lowest first, and the birefringence is their spread.", "Tensors have x along a and y in the plane of a and b, and a Born tensor is that of the atom at its site's listed position, with a row for each direction of the field. An element's sites are numbered in the structure's order.", "The listed frequencies are harmonic, at Γ and transverse, with each degenerate set given once. Stability away from Γ wasn't calculated.", "The remaining notes are on the crystal's structure and ground state.", "The gap in r²SCAN is typically 20 to 30% too narrow, by our tests."], "values": {"static_permittivity": 7.89, "electronic_permittivity": 4.26, "ionic_permittivity": 3.63, "refractive_index": 2.06, "principal_refractive_indices": [2.001, 2.08, 2.11], "birefringence": 0.109, "reflectance_below_the_gap": 0.121, "electronic_polarisability_Å3_per_formula_unit": 20.5, "static_permittivity_tensor": [[8.1, 0, 0], [0, 8.18, 0], [0, 0, 7.38]], "electronic_permittivity_tensor": [[4.45, 0, 0], [0, 4.33, 0], [0, 0, 4.0]], "born_charges_e": [{"site": "Sr1", "mean": 2.51, "tensor": [[2.25, 0, 0], [0, 2.5, 0], [0, 0, 2.77]]}, {"site": "Sr2", "mean": 2.52, "tensor": [[1.96, 0, 0], [0, 2.78, 0], [0, 0, 2.81]]}, {"site": "Sr3", "mean": 2.51, "tensor": [[2.1, 0.01, 0], [-0.18, 2.64, 0], [0, 0, 2.79]]}, {"site": "Al1", "mean": 2.44, "tensor": [[2.91, 0.46, 0.02], [0.03, 2.67, 0.03], [-0.01, 0.02, 1.73]]}, {"site": "Al2", "mean": 2.51, "tensor": [[2.98, -0.01, -0.01], [0.36, 2.58, -0.02], [0, -0.01, 1.97]]}, {"site": "S1", "mean": -1.81, "tensor": [[-1.56, 0.2, 0.05], [0.15, -2.03, -0.03], [0.03, -0.01, -1.85]]}, {"site": "S2", "mean": -1.82, "tensor": [[-2.04, 0.2, 0.04], [0.12, -1.56, 0.03], [0.03, 0, -1.87]]}, {"site": "S3", "mean": -1.9, "tensor": [[-1.82, 0.21, 0], [0.19, -2.54, -0.02], [-0.01, -0.01, -1.34]]}, {"site": "S4", "mean": -1.92, "tensor": [[-2.59, 0.18, 0], [0.23, -1.76, 0], [0, 0, -1.43]]}], "infrared_active_frequencies_cm-1": [71, 76, 77, 81, 83, 86, 87, 88, 90, 93, 102, 104, 105, 107, 111, 121, 124, 125, 137, 140, 140, 144, 150, 164, 167, 171, 172, 173, 180, 182, 188, 196, 219, 224, 228, 231, 240, 243, 285, 286, 322, 322, 339, 346, 413, 413, 418, 418, 431, 433, 443, 444, 457, 457, 461, 462, 465, 473, 473, 479, 482, 483], "permittivity_that_each_adds": [0.02, 0.03, 0.0, 0.0, 0.01, 0.0, 0.01, 0.0, 0.01, 0.0, 0.0, 0.37, 0.0, 0.24, 0.0, 0.06, 0.62, 0.11, 0.02, 0.11, 0.0, 0.04, 0.0, 0.0, 0.0, 0.02, 0.0, 0.0, 0.02, 0.0, 0.0, 0.25, 0.0, 0.0, 0.0, 0.0, 0.08, 0.26, 0.02, 0.04, 0.0, 0.0, 0.06, 0.02, 0.0, 0.0, 0.12, 0.29, 0.0, 0.0, 0.23, 0.0, 0.37, 0.06, 0.09, 0.01, 0.01, 0.0, 0.0, 0.0, 0.0, 0.0], "other_optical_frequencies_cm-1": [69, 73, 76, 77, 81, 81, 84, 84, 84, 85, 86, 107, 108, 109, 118, 118, 119, 120, 123, 125, 127, 132, 135, 140, 141, 141, 143, 149, 151, 159, 160, 162, 165, 166, 168, 168, 168, 169, 171, 175, 185, 186, 192, 194, 194, 202, 203, 208, 210, 213, 213, 215, 222, 222, 224, 225, 226, 227, 227, 243, 245, 246, 248, 322, 328, 330, 330, 352, 352, 353, 355, 360, 360, 362, 363, 364, 364, 367, 367, 377, 377, 419, 420, 425, 427, 432, 435, 436, 443, 443, 444, 462, 483, 485, 488, 494, 498, 503, 504, 505, 509, 527, 527], "highest_polar_longitudinal_frequency_cm-1": 526}, "structure": {"origin_choice": 2, "cell": {"a": 12.174, "b": 20.55, "c": 21.04}, "sites": [["Sr", "8a", 0.125, 0.125, 0.125], ["Sr", "8b", 0.125, 0.125, 0.625], ["Sr", "16g", 0.125, 0.125, 0.3736], ["Al", "32h", 0.084, 0.303, 0.2499], ["Al", "32h", 0.1219, 0.2627, 0.7504], ["S", "32h", 0.0007, 0, 0.9189], ["S", "32h", 0.0009, 0.2503, 0.6693], ["S", "32h", 0.0097, 0.3459, 0.4992], ["S", "32h", 0.014, 0.0747, 0.7507]], "relaxed_in": "r²SCAN", "starting_structure": "a calculated one from the Materials Project"}, "ground_state": {"method": "r²SCAN", "program": "dft", "energy_above_hull_meV_per_atom": 0, "magnetic_order": "none"}, "notes_on_the_results": {"notes": ["Of the 3.63 that the ions add to the mean permittivity, 0.62 comes from the vibration at 124 cm⁻¹ (kinetic energy 63% Sr, 23% S and 14% Al), 0.37 from that at 457 cm⁻¹ (61% Al and 39% S) and 0.37 from that at 104 cm⁻¹ (52% Sr, 32% S and 15% Al). The polar vibrations' mean frequency, weighted by what each adds and taken over inverse squares, is 161 cm⁻¹. That leaves out those under 104 cm⁻¹, which together add only 0.08.", "The lowest optical vibration's kinetic energy is 83% Sr and 16% S, and the highest one's 65% Al and 35% S.", "The structure's symmetry forbids piezoelectricity."]}, "run_times": {"this_property": ["r²SCAN DFPT Γ-point phonons, permittivity and Born charges with their ground state (56 atoms, 2×2×2 k-mesh, further k-points of its own for the field's response): 3.5 min on 16 vCPUs (AMD EPYC)."]}}